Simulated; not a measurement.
{"material": "amorphous In₄₀Zn₃₇Zr₂₃ oxide", "family": "amorphous oxide semiconductors", "design": {"base": "Zn", "second": "Zr", "second_percent": 23, "third": "In", "third_percent": 40, "fourth": null, "fourth_percent": 0}, "nominal_atomic_percent": {"In": 16.46, "O": 58.85, "Zn": 15.23, "Zr": 9.47}, "method": "The learned potential PET-MAD-S 1.6 cooled 6 melts of about 98 atoms (starting temperature 3800 to 4200 K) at 84 to 250 K/ps, with its pressure corrected to DFT's, to 45% of their starting temperature, and then to 300 K in a few ps. r²SCAN+rVV10 then relaxed each glass's atoms and volume at 0 K. Springs kept the hot anions from pairing. So fast a quench leaves more disorder than a real glass has, and the composition may really crystallise or unmix. VASP then calculated the cells in r²SCAN+rVV10 at one k-point, without spin. A cell counts as relaxed if no force is over 0.15 eV/Å. A learned potential proposes how the ions follow a strain or a field, and directions in which it slides are pinned. That can leave one cell's modulus a fifth too high. The moduli are Voigt's averages, an upper bound. Neighbours are counted within 1.32 times the cation's usual distance to its three nearest anions, and their means are over the cations. The mean bond length averages each kind of bond's median. The formation energy is from the elements' crystals and molecules, whose runs had their own cutoff and k-meshes, with no correction. The electrons' responses are plain r²SCAN's. ε∞ is from our DFT code, by perturbation theory on a 3×3×3 mesh, with the cells as VASP had relaxed them. The ions' part of κ is VASP's, with Born charges from a finite field at one k-point. The spectrum is VASP's, of independent electrons on a 3×3×3 mesh, with the empty bands raised by HSE06's shift. Tauc's line is fitted where α is 30,000 to 200,000 per cm, and no gap is given where it ends well below the cells' lowest transitions. The index is at 633 nm, from our DFT code's ε∞, with that spectrum's dispersion.", "check_against_measurements": {"summary": "Against measurements on dense films and bulk glasses of oxides and oxynitrides, this method's mean error, and its root-mean-square error in a change, were: density 1% low and 5% (45 cases); Young's modulus 18% low and 21% (29 cases); index 1% high and 3% (34 cases); dielectric constant κ 3% low and 37% (76 cases); Tauc gap 13% low and 23% (31 cases, and 1 with no value). Over amorphous materials of all sorts, they were 1% high and 2% for 50 bond lengths, and 1% high and 13% for 53 coordination numbers. No formation energy or thermal conductivity was compared. Those cases had ε∞ from VASP's finite field at one k-point, so the index and κ with our DFT code's ε∞ haven't been compared with measurements.", "properties": {"density": {"bar": "met", "least_change_taken_as_resolved": "12%"}, "Young's modulus": {"bar": "missed, with an error in a change of 21% (23% among films), against a bar of 11% and 64% for predicting no change", "least_change_taken_as_resolved": "26%"}, "refractive index": {"bar": "missed, with an error in a change of 4.1% among films, against a bar of 3.5% and 19% for predicting no change", "least_change_taken_as_resolved": "7%"}, "dielectric constant κ": {"bar": "missed, with an error in a change of 37% (45% among films), against a bar of 15% and 90% for predicting no change", "least_change_taken_as_resolved": "57%"}, "mean bond length": {"bar": "missed, with an error in a change of 2.7% among films, against a bar of 2% and 22% for predicting no change", "least_change_taken_as_resolved": "4%"}, "mean coordination number": {"bar": "missed, with an error in a change of 13% (15% among films), against a bar of 10% and 69% for predicting no change", "least_change_taken_as_resolved": "17%"}}}, "density_g_per_cm3": {"mean": 6.022, "standard_error": 0.048, "cells": 6}, "youngs_modulus_gpa": {"mean": 101.121, "standard_error": 4.421, "cells": 6}, "refractive_index": {"mean": 2.134, "standard_error": 0.012, "cells": 4}, "static_dielectric_constant": {"mean": 18.431, "standard_error": 0.599, "cells": 4}, "mean_coordination": {"mean": 5.227, "standard_error": 0.032, "cells": 6}, "mean_bond_length_angstrom": {"mean": 2.097, "standard_error": 0.003, "cells": 6}, "formation_energy_ev_per_atom": {"mean": -2.21, "standard_error": 0.012, "cells": 6}, "reuss_lower_bound_on_youngs_modulus_gpa": 87.59, "neighbours": {"In": {"O": {"number": 5.542, "median_distance_angstrom": 2.154}}, "O": {"In": {"number": 1.538, "median_distance_angstrom": 2.154}, "Zn": {"number": 1.121, "median_distance_angstrom": 1.992}, "Zr": {"number": 0.997, "median_distance_angstrom": 2.125}}, "Zn": {"O": {"number": 4.311, "median_distance_angstrom": 1.992}}, "Zr": {"O": {"number": 6.161, "median_distance_angstrom": 2.125}}}, "notes_on_the_results": {"remarks": ["1 of the 6 melts showed Bragg peaks at first, and ended amorphous only when cooled again, faster.", "HSE06's highest filled and lowest empty levels at Γ, which may be a defect's, lie 2.99, 3.23, 2.74, 2.82 eV apart in the cells. It puts the six levels on each side of the gap 1.19 eV further apart, on average, than r²SCAN does.", "No Tauc gap is given, since the fitted line ends below the cells' lowest transitions.", "The cells' own indices are 2.104, 2.129, 2.142, 2.162, and those cells' mean density is 6.069 g/cm³."]}, "run_times": ["r²SCAN response to a field in our DFT code, 4 runs (97 to 100 atoms): 26 to 34 s each on one H100."]}